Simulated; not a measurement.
{"formula": "SeOF", "space_group": "P1", "property": "relaxed structure and formation energy", "method": {"name": "r²SCAN+rVV10", "program": "dft", "known_error": "On layered crystals in our tests, it missed measured formation enthalpies by 0.08 eV per atom and volumes by 1.9% on average; but in 131 F-rich crystals, r²SCAN+rVV10, mostly without a U, made every volume smaller than the measured one, by 6% on average. Its competing phases and elements may have used any of our builds. Put on one zero, their energies agreed within 0.13 meV per atom in nine of ten, but about one magnetic run in fifty ended in another state."}, "notes": ["A learned potential took the relaxation's first steps, and DFT finished it. No distortion of lower symmetry was looked for, except any that an order of spins or orbitals brings, so the crystal may be unstable against one.", "The hull is built from a list of measured and predicted phases of these elements, in the same method. Most of those were relaxed by a learned potential and then loosely by DFT, which in a few left the potential's cell as it was.", "A label such as Se1 counts that element's sites, in the structure's order.", "Our list of phases has no other structure of this formula, so none was compared.", "The gap in r²SCAN+rVV10 is typically 20 to 30% too narrow, by our tests."], "caution": "Some of these results are doubtful; see the notes after them.", "values": {"formation_energy_eV_per_atom": -1.025, "energy_above_hull_meV_per_atom": 144, "cohesive_energy_eV_per_atom": 3.17, "band_gap_eV": 2.5, "gap_is_direct": false, "least_direct_gap_eV": 2.99, "density_g_per_cm3": 3.99, "volume_Å3_per_atom": 15.81, "magnetic_order": "none", "dimensions_of_bonding": 2, "is_polar": true, "nearest_neighbours_Å": {"Se–O": 1.66, "Se–F": 1.78}, "neighbours": {"Se1": "2 F at 1.78 and 1.82 Å (89° apart), 2 O at 2.11 and 2.23 Å and 1 Se at 2.57 Å", "Se2": "2 O at 1.66 and 1.68 Å (104° apart) and 1 Se at 2.57 Å", "O1": "2 Se at 1.66 and 2.23 Å (150° apart)", "O2": "2 Se at 1.68 and 2.11 Å (138° apart)", "F1": "1 Se at 1.82 Å", "F2": "1 Se at 1.78 Å"}, "lowest_mixture_of_other_formulas": [{"formula": "SeOF2", "space_group": "Pca2_1", "share_of_atoms": 0.667, "formation_energy_eV_per_atom": -1.471, "structure_is_from": "the Materials Project"}, {"formula": "SeO2", "space_group": "P4_2/mbc", "share_of_atoms": 0.25, "formation_energy_eV_per_atom": -0.753, "structure_is_from": "the Materials Project"}, {"formula": "Se", "share_of_atoms": 0.083}], "energy_above_that_mixture_meV_per_atom": 144}, "structure": {"cell": {"a": 4.259, "b": 4.373, "c": 5.286, "alpha": 80.05, "beta": 81.7, "gamma": 80.07}, "sites": [["Se", "1a", 0, 0, 0], ["Se", "1a", 0.342, 0.3206, 0.6461], ["O", "1a", 0.3016, 0.6454, 0.7771], ["O", "1a", 0.7163, 0.1405, 0.6909], ["F", "1a", 0.3125, 0.9341, 0.2132], ["F", "1a", 0.8281, 0.344, 0.1353]], "relaxed_in": "r²SCAN+rVV10", "before_relaxation": {"source": "a calculated one from the Alexandria database", "space_group": "P1", "cell": {"a": 4.378, "b": 4.388, "c": 5.769, "alpha": 84.23, "beta": 82.96, "gamma": 81.38}, "sites": [["Se", "1a", 0, 0, 0], ["Se", "1a", 0.3213, 0.3074, 0.6699], ["O", "1a", 0.218, 0.6773, 0.7419], ["O", "1a", 0.6912, 0.1968, 0.7368], ["F", "1a", 0.3247, 0.8896, 0.176], ["F", "1a", 0.8739, 0.3334, 0.1706]]}}, "notes_on_the_results": {"notes": ["The crystal's relaxation moved far from the starting structure.", "Through its 2 O and 2 F, Se1 shares corners with 2 Se (Se–O–Se 138 to 150°). Through its 2 O, Se2 shares corners with 2 Se (Se–O–Se 138 to 150°).", "The strongest bonds, judged by their lengths, form layers, and the shortest contact between those is O–F at 2.91 Å.", "The formation energy is relative to trigonal Se, O₂ molecules and F₂ molecules.", "No moments survive from a start with parallel spins.", "The band gap is indirect, from the zone-boundary point k = (0.5, 0.5, 0) to the zone-boundary point k = (0, 0, 0.5). The least direct gap lies at the zone-boundary point k = (0, 0, 0.5). Here k is in the reciprocal axes of the conventional cell."]}, "run_times": {"relaxation_and_ground_state": ["The learned potential PET-MAD, first guess at the structure, which DFT may not use (6 atoms): 15 s on 4 vCPUs (Intel Xeon).", "r²SCAN+rVV10 single point (6 atoms, 96 k-points, spin-polarised): 19 s on 4 vCPUs (Intel Xeon).", "r²SCAN+rVV10 relaxation, 3 runs (6 atoms): from 6 s (96 k-points, 2 steps) to 21 s (96 k-points, 21 steps) on 16 vCPUs (Intel Xeon), summing to 36 s.", "r²SCAN+rVV10 single point with band energies (6 atoms, 96 k-points, bands at 336 k-points): 8 s on 16 vCPUs (Intel Xeon).", "r²SCAN+rVV10 single point with band energies (6 atoms, 96 k-points, bands at 14 k-points): 9 s on 4 vCPUs (Intel Xeon).", "Together these used 15 vCPU-minutes."]}}